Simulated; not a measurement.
{"formula": "Al2S3", "space_group": "I4_1/amd", "property": "point defect", "of": {"defect": "Al on S's site", "site": ["S", "16h", 0, 0.0192, 0.4131]}, "method": {"name": "r²SCAN supercell at one k-point, searched from several starting structures in PBEsol, corrected for its size, and set against HSE06's band edges", "program": "VASP 6.6.1, with our DFT code for the band edges and the permittivity, and pydefect 0.10.1 for the correction"}, "notes": ["The remaining notes are on the crystal's structure and ground state.", "The gap in r²SCAN is typically 20 to 30% too narrow, by our tests."], "caution": "Some of these results are doubtful; see the notes after them.", "values": {"host_band_gap_eV": 2.59, "stable_charges": [3, 1, -1], "further_charges_may_be_stable": true, "transition_levels": [{"charges": "+3/+1", "above_valence_band_eV": 1.51, "below_conduction_band_eV": 1.07}, {"charges": "+1/-1", "above_valence_band_eV": 2.5, "below_conduction_band_eV": 0.09}], "formation_energy_with_fermi_level_at_valence_band_top_eV": {"+3": -2.24, "+2": -0.71, "+1": 0.78, "-1": 5.78, "-2": 8.83, "-3": 11.85}, "formation_energy_with_fermi_level_in_mid_gap_eV": null, "growth_for_these_energies": {"favours_the_defect": "most", "chemical_potentials_from_elements_at_0_K_eV": {"Al": 0.0, "S": -2.07}, "in_equilibrium_with": ["elemental Al"]}, "opposite_growth": {"chemical_potentials_from_elements_at_0_K_eV": {"Al": -3.11, "S": 0.0}, "in_equilibrium_with": ["elemental S"], "adds_to_formation_energy_eV": 5.18}, "unpaired_electrons": {"+3": 0, "+1": 0, "-1": 2}, "capture_of_a_carrier": {"charge_before": 1, "captures": "hole", "zero_phonon_line_eV": 1.49, "relaxation_energy_eV": 0.49, "mean_phonon_energy_meV": 42, "huang_rhys_factor": null, "classical_barrier_to_nonradiative_capture_eV": 0.51, "emission_peak_if_radiative_eV": 1.0, "emission_width_at_300_K_eV": 0.41}}, "structure": {"origin_choice": 2, "cell": {"a": 7.049, "c": 29.966}, "sites": [["Al", "8c", 0, 0, 0], ["Al", "8e", 0, 0.25, 0.2047], ["Al", "16h", 0, 0.0204, 0.6683], ["S", "16h", 0, 0.0072, 0.7496], ["S", "16h", 0, 0.013, 0.078], ["S", "16h", 0, 0.0192, 0.4131]], "relaxed_in": "r²SCAN", "starting_structure": "a calculated one from the Materials Project"}, "ground_state": {"method": "r²SCAN", "program": "our DFT code", "energy_above_hull_meV_per_atom": 0, "magnetic_order": "none"}, "notes_on_the_results": {"notes": ["Charges from +3 to −3 were calculated, in a supercell of 80 atoms whose images lie 10.0 Å apart. There, at one mean-value k-point, away from Γ, VASP relaxed 27 defect structures with PBEsol, and then, with r²SCAN, the best at each charge that the defect held. A relaxation stops, often at its first step in the second functional, once it is predicted to gain under 4 meV more in the first or 8 meV in the second, and that gain is counted. One that runs out of steps may have up to 50 meV left. The size correction (after Kumagai and Oba) uses a static permittivity of 10.2 to 10.7 by axis. Of three sites it is on the one that is lowest at a charge of −3, by 0.17 and 0.31 eV in PBEsol. Its other charges were started only there, and on another site its levels may differ.", "Aligned by the mean electrostatic potential, HSE06's valence-band top lies 0.46 eV below r²SCAN's, and its conduction-band bottom 0.05 eV above r²SCAN's, whose gap is 2.07 eV with the supercell's settings. Unless it is said below, a deep level stays put while those edges move, so its depth changes by that edge's shift.", "The level (+3/+1) takes more than one electron at once, but there the charge +2 lies 0.03 eV higher, so near that a negative U isn't shown. The level (+1/−1) takes more than one electron at once, but there the charge 0 lies 0.04 eV higher by a hydrogen-like estimate, so near that a negative U isn't shown.", "At a charge of −1, with two unpaired electrons and 52% of the atoms' spin on four Al, it has 4 Al at 2.42 to 2.60 Å, where S had 4 Al at 2.27 to 2.51 Å. At a charge of +1, it has 3 S at 2.26 to 2.34 Å and 1 Al at 2.54 Å, where S had 4 Al at 2.27 to 2.51 Å (of which 3 Al are now 3.67 to 4.64 Å away), and lies 2.9 Å off the site, and one Al atom has moved 0.8 Å towards the defect's site. At a charge of +3, it has 3 S at 2.23 to 2.35 Å and 1 Al at 2.59 Å, where S had 4 Al at 2.27 to 2.51 Å (of which 3 Al are now 3.52 to 4.54 Å away), and lies 2.7 Å off the site.", "At a charge of +1 the defect can capture a hole from the valence-band top, which frees 1.49 eV. The atoms then move, by 5.3 amu^½ Å in mass-weighted distance, and give 0.49 eV to phonons, so the emission peaks at 1.00 eV. Of that relaxation, 0.11 eV is the correction for the cell's size, mostly for the ions' polarisation beyond it. The motion and its forces are only those within the cell. By the forces that set off that motion, the phonons' mean energy is 42 meV, and so the Huang–Rhys factor is 12. That makes the band 0.34 eV wide at half its height in the cold, and 0.41 eV at 300 K. The two states' parabolas cross 0.51 eV up, which is the classical barrier to capture without light. Any error in HSE06's gap passes into these energies. This capture is at the level (+2/+1), 1.49 eV above the valence-band top and 1.10 eV below the conduction-band bottom. That isn't among the levels above, since the state at a charge of +2 misses being stable by 0.03 eV where it comes nearest. In that state, with one unpaired electron, it has 3 S at 2.25 to 2.32 Å and 1 Al at 2.61 Å, where S had 4 Al at 2.27 to 2.51 Å (of which 3 Al are now 3.57 to 4.60 Å away), and lies 2.9 Å off the site. Stiff modes rule the phonons' mean energy, and far softer ones the atoms' motion, so that Huang–Rhys factor can't be trusted. The hole is taken from its band's edge, though by this method it first traps itself in this crystal, by 0.28 eV, which would lower the zero-phonon line by as much. In our tests in GaN, this method's emission peaks were 0.15 to 0.9 eV too low.", "A separate search, for the crystal's doping limits, found this defect lower, with a formation energy at the valence-band top of −4.70 eV at a charge of +5, −3.59 eV at +4 and −3.20 eV at +3, though perhaps on another site. So a stable charge or a level may be missing or wrong here.", "These numbers aren't settled, and are only for information. In mid-gap the formation energy came out at 1.63 eV.", "With the Fermi level less than 0.75 eV above the valence-band top its energy is below zero, so it would form until it had pushed the Fermi level back.", "The level (+1/−1) lies so near the conduction-band bottom that the charge −1 may not be stable. No charge more positive than +3 was calculated, though it may reach one, so a level may be missing, and the formation energy too high. Each charge's spin was chosen at a k-point that splits degenerate levels, and in PBEsol unless another came close there, so a higher one may be the true one. At a charge of +1 and +3 it has moved so far that it is really an interstitial beside a vacancy. Only the nearest neighbours are listed, so longer bonds may be left out. HSE06 often makes so wide a gap too narrow, by a few tenths of an eV or, in the widest, by over 2 eV, so levels may lie further from one edge or both than is given, and one just inside the true gap may be missed. The edges' error also passes into the formation energies of charged states, and of those with a shallow or localised carrier."], "on_the_method": {"known_error": "This sort of defect wasn't checked systematically, but donors' levels deeper than 0.1 eV were 0.4 eV from measured ones on average, and anion vacancies' 0.6 eV; formation energies were 0.5 eV off for Schottky and Frenkel pairs, nearly all in halides, and a like calculation of neutral oxygen vacancies was 0.8 eV off."}}, "run_times": {"this_property": ["Our DFT code, r²SCAN single point (40 atoms, 25 k-points): 17 s on 4 vCPUs (AMD EPYC).", "Our DFT code, HSE06 single point with band energies (40 atoms, 25 k-points, bands at 1 k-point): 2.5 min on 32 vCPUs (AMD EPYC).", "Our DFT code, r²SCAN single point with band energies (40 atoms, 25 k-points, bands at 4 k-points): 9 s on 16 vCPUs (AMD EPYC).", "Our DFT code, r²SCAN DFPT Γ-point phonons, permittivity and Born charges with their ground state (40 atoms, 25 k-points, further k-points of its own for the field's response): 2.0 min on 16 vCPUs (AMD EPYC).", "pydefect, finite-size charge corrections, 33 runs: 2 to 4 s each on 4 vCPUs, summing to 77 s.", "Its runs, timed or not, include those on the perfect crystal, and any on an element, but not those behind its hull of competing phases."]}}